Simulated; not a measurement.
{"formula": "InRuO4", "space_group": "P2_1/c", "property": "magnetocrystalline anisotropy and orbital moments", "method": {"name": "r²SCAN with spin–orbit coupling, in the projected form, by second variation, without the spins' canting", "program": "dft", "known_error": "On insulators with first-row d³ or high-spin d⁵ ions in our tests, it missed the measured anisotropy by up to 0.35 meV per magnetic atom. On eight of those in the DFT code, second variation missed by up to 0.13 meV, which was half of that crystal's measured value, and gave the wrong sign for one with a tiny anisotropy. r²SCAN has no unique form for spins that can tilt. On 60 random magnets with small cells, in the DFT code but with older PAW data and coarser k-meshes, the spin–orbit part in its multicollinear form, which we trust less, differed from the projected form's by a median of 21%, and had the other sign for 6."}, "notes": ["In the calculated order, spins are opposed in all of the Ru–Ru pairs at 3.66 Å and in none at 4.74 Å. The real crystal's pattern can be another.", "With 4d and 5d ions we have set three insulators against measurements, whose sizes are uncertain by a factor of two or three. For SrRu₂O₆ and NaOsO₃ r²SCAN gave the measured easy axis, but a smaller size, by up to about five times, or fifteen with canting left out. For (NH₄)₂ReF₆, with rubidium standing in for its ammonium, it gave about twice the size that a powder's susceptibility suggests, and the other sign.", "The anisotropy is for 0 K, and includes the dipolar energy. We haven't tested the orbital moments against measurements.", "An element's sites are numbered as they come in the structure.", "The remaining notes are on the crystal's structure and ground state.", "r²SCAN can choose the wrong magnetic order, or give one to a crystal that really has none."], "caution": "Some of these results are doubtful; see the notes after them.", "structure": {"cell": {"a": 5.678, "b": 4.74, "c": 5.579, "beta": 110.56}, "sites": [["In", "2a", 0, 0, 0], ["Ru", "2d", 0.5, 0, 0.5], ["O", "4e", 0.1721, 0.1656, 0.377], ["O", "4e", 0.3704, 0.7123, 0.679]], "relaxed_in": "r²SCAN", "starting_structure": "a calculated one from the Alexandria database"}, "values": {"anisotropy_constant_MJ_per_m3": 0.68, "anisotropy_energy_meV_per_magnetic_atom": 0.3, "easy_axis": "b", "hard_axis": "[0.87 0 1]", "direction_is_clear_of_the_known_error": false, "orbital_moments_μB": {"spins along b": {"Ru": -0.015, "O1": 0.005, "O2": 0.002}, "spins along [1 0 −0.79]": {"Ru": -0.012, "O1": 0.003, "O2": 0.003}}}, "ground_state": {"method": "r²SCAN", "program": "dft", "energy_above_hull_meV_per_atom": 5, "magnetic_order": "antiferromagnetic"}, "notes_on_the_results": {"notes": ["Spin–orbit coupling is added to the collinear state by second variation. In r²SCAN the spin moments within atomic spheres are Ru ±1.43, O1 ±0.16, O2 ±0.05 μB. Without spin–orbit coupling, and on a rough k-mesh, the gap is about 0.6 eV.", "The easiest direction comes out as b. Spins along [1 0 −0.79] cost 0.297 meV per magnetic atom more, and along [0.87 0 1], the hardest, 1.139. The barrier between the first two is K = 0.68 MJ/m³. In our tests on insulators semilocal functionals have missed by as much as this K, so which direction is easiest is in some doubt.", "In meV per magnetic atom, the energy along [1 0 −0.79] less that along b is made of +0.294 from spin–orbit coupling in second variation and +0.003 from the dipolar fields between the atoms (without a sample's shape). Half the change in each element's spin–orbit energy is In −0.015, Ru +0.300, O +0.009. That splits what two elements cause together equally between them, and would add up to the first part if second order were exact.", "Orbital moments are means over a site's atoms, projected on orthogonalised (Löwdin) atomic orbitals, in second variation, and positive where parallel to the atom's spin.", "The dipolar part is summed over the spin density of the run without spin–orbit coupling. It leaves out each atom's field on itself, taking an atom to be all the points that lie nearest to it. With touching spheres as the atoms, it would be +0.004 meV per magnetic atom, in place of +0.003.", "In its projected form, r²SCAN sees the spin density only along the direction that is being tested, so a tilt of the spins away from that direction has no exchange field. Symmetry lets the spins cant when they lie along some of these directions. The projected form leaves out the energy of that canting, which can exceed the whole anisotropy, and reverse its sign. Second variation in the multicollinear form, which includes canting but can also give an ion a false anisotropy, above all one of spin ½, would make the whole energy along [1 0 −0.79] less that along b +0.326 meV per magnetic atom, in place of +0.297.", "The finest k-mesh has 512 points, with a smearing of 0.05 eV. The directions are compared by their free energies at that smearing. The PAW data and the cutoff, of 594 eV, are the defaults of the DFT code.", "The remaining notes are on the crystal's structure and ground state.", "Without a U, the gap in r²SCAN of a compound with moments on an open d shell can be several times too narrow.", "The ground state leaves out spin–orbit coupling, which is strong on Ru, and can change or remove the moments, and with them the order and any gap."]}, "run_times": {"this_property": ["r²SCAN single point (24 atoms, 64 k-points, spin-polarised): 21 s on 8 vCPUs (Intel Xeon).", "NumPy and SciPy, dipolar sum over the spin density: 9 s on 8 vCPUs (Intel Xeon).", "r²SCAN single point with force-theorem magnetic anisotropy, continued from the converged state, 3 runs (24 atoms, 64 k-points, spin-polarised): from 2.2 min to 9.1 min (512-point k-mesh for the non-self-consistent bands) on 8 vCPUs (Intel Xeon), summing to 18 min.", "Together these used 2.4 vCPU-hours."]}}